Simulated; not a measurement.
{"material": "amorphous Ge₀.₆Al₀.₄O₁.₈ on GaN", "family": "amorphous insulators on GaN and silicon carbide", "design": {"channel": "GaN", "host": "Ge", "guest": "Al", "share": 0.4, "nitrogen": 0}, "what": "one periodic stack of amorphous Ge₀.₆Al₀.₄O₁.₈ and GaN(0001), with two interfaces", "formula": "Al18Ga120Ge27H18N120O90", "method": "Quenched from the melt with the learned potential PET-MAD, and partly relaxed in r²SCAN with the channel's inner planes held. The barriers use this stack's line-up, HSE06 edges for the channel, and dielectric-dependent PBE0 edges for the vibrating glass. The channel is two mirrored halves, whose backs are capped with hydrogen and face each other across a gap.", "check_against_measurements": {"summary": "Barriers for holes were compared with 18 photoemission values from three groups, mostly of simple oxides on GaN. A change of insulator within one group's values was 0.63 eV off, against 1.03 eV for predicting no change, but among the metal oxides alone it was hardly better than predicting no change. Barriers for electrons failed the same check (1.6 eV off, no better than no change), and oxynitrides, the interface's own dipole and the other properties are unchecked.", "properties": {"barrier for holes": {"bar": "missed, with an error in a change of 0.63 eV, where 0.5 was allowed and predicting no change gives 1.03", "least_change_taken_as_resolved": "0.65 eV"}}, "failed": {"barrier for electrons": "an error in a change of 1.63 eV, against a bar of 0.50 and 1.60 for predicting no change"}}, "known_limit": "Against 12 measured cases on GaN and SiC, ten of this method's conduction edges were within about 0.8 eV, as often high as low. MgO's was about 3 eV too low, and that of an oxide of Al and Ti 1.5 eV too high. So a change in the barrier for electrons between insulators was no better than predicting none.", "caveats": ["By our own rule, a cell is partly crystallised if its cations' strongest Bragg peak is over half a perfect crystal's. Glassy ones have 0.15 to 0.4 of it, and some lie between.", "The hybrid's gaps of these glasses can miss those of real films by about 2 eV either way. Silica's is 9.9 eV against a measured 8.9 (Afanas'ev and Stesmans, 2000), and MgO's barriers on GaN are 2.3 eV for holes and 0.1 for electrons, against a measured 1.2 and 2.8 (Supardan and colleagues, 2019)."], "quench_ps": 13.8, "partly_crystallised": false, "strongest_bragg_peak_of_the_cations": 0.271, "barriers_ev": {"electrons": 0.899, "holes": 2.609}, "r2scan_gap_at_one_k_point_ev": 1.404, "largest_force_left_ev_angstrom": 0.105, "structure_from_learned_potential": {"lattice_angstrom": [[9.567, 5.524, 0.0], [-9.567, 5.524, 0.0], [0.0, 0.0, 48.534]], "sites_fractional": [["Ga", 0.996, 0.5053, 0.5797], ["Ga", 0.1626, 0.8286, 0.5816], ["Ga", 0.9994, 0.002, 0.575], ["Ga", 0.1647, 0.332, 0.5781], ["Ga", 0.3359, 0.6634, 0.579], ["Ga", 0.3315, 0.1652, 0.5752], ["Ga", 0.4977, 0.4968, 0.5745], ["Ga", 0.6592, 0.8437, 0.5761], ["Ga", 0.4933, 0.9996, 0.5768], ["Ga", 0.6649, 0.3335, 0.5784], ["Ga", 0.829, 0.6798, 0.5788], ["Ga", 0.8367, 0.169, 0.5812], ["N", 0.1676, 0.664, 0.5665], ["N", 0.3248, 0.9942, 0.5645], ["N", 0.1661, 0.168, 0.5635], ["N", 0.329, 0.4968, 0.5642], ["N", 0.4918, 0.8338, 0.5639], ["N", 0.5021, 0.3319, 0.5632], ["N", 0.6599, 0.6729, 0.5644], ["N", 0.8305, 0.0046, 0.5639], ["N", 0.6686, 0.1666, 0.566], ["N", 0.8287, 0.5073, 0.5665], ["N", 0.001, 0.8346, 0.5648], ["N", 0.9983, 0.3374, 0.5663], ["Ga", 0.1669, 0.6664, 0.5257], ["Ga", 0.3313, 0.998, 0.5246], ["Ga", 0.1668, 0.1673, 0.5239], ["Ga", 0.3319, 0.4997, 0.5243], ["Ga", 0.4985, 0.833, 0.5241], ["Ga", 0.501, 0.3329, 0.5237], ["Ga", 0.6666, 0.6679, 0.5243], ["Ga", 0.8328, 0.0015, 0.5242], ["Ga", 0.6679, 0.1667, 0.5253], ["Ga", 0.8327, 0.5011, 0.5255], ["Ga", 0.001, 0.833, 0.5248], ["Ga", 0.9994, 0.3338, 0.5256], ["N", 0.0, 0.5, 0.5114], ["N", 0.1667, 0.8333, 0.5114], ["N", 0.0, 0.0, 0.5114], ["N", 0.1667, 0.3333, 0.5114], ["N", 0.3333, 0.6667, 0.5114], ["N", 0.3333, 0.1667, 0.5114], ["N", 0.5, 0.5, 0.5114], ["N", 0.6667, 0.8333, 0.5114], ["N", 0.5, 0.0, 0.5114], ["N", 0.6667, 0.3333, 0.5114], ["N", 0.8333, 0.6667, 0.5114], ["N", 0.8333, 0.1667, 0.5114], ["Ga", 0.0, 0.5, 0.4711], ["Ga", 0.1667, 0.8333, 0.4711], ["Ga", 0.0, 0.0, 0.4711], ["Ga", 0.1667, 0.3333, 0.4711], ["Ga", 0.3333, 0.6667, 0.4711], ["Ga", 0.3333, 0.1667, 0.4711], ["Ga", 0.5, 0.5, 0.4711], ["Ga", 0.6667, 0.8333, 0.4711], ["Ga", 0.5, 0.0, 0.4711], ["Ga", 0.6667, 0.3333, 0.4711], ["Ga", 0.8333, 0.6667, 0.4711], ["Ga", 0.8333, 0.1667, 0.4711], ["N", 0.1667, 0.6667, 0.4579], ["N", 0.3333, 1.0, 0.4579], ["N", 0.1667, 0.1667, 0.4579], ["N", 0.3333, 0.5, 0.4579], ["N", 0.5, 0.8333, 0.4579], ["N", 0.5, 0.3333, 0.4579], ["N", 0.6667, 0.6667, 0.4579], ["N", 0.8333, 1.0, 0.4579], ["N", 0.6667, 0.1667, 0.4579], ["N", 0.8333, 0.5, 0.4579], ["N", 0.0, 0.8333, 0.4579], ["N", 1.0, 0.3333, 0.4579], ["Ga", 0.1667, 0.6667, 0.4176], ["Ga", 0.3333, 1.0, 0.4176], ["Ga", 0.1667, 0.1667, 0.4176], ["Ga", 0.3333, 0.5, 0.4176], ["Ga", 0.5, 0.8333, 0.4176], ["Ga", 0.5, 0.3333, 0.4176], ["Ga", 0.6667, 0.6667, 0.4176], ["Ga", 0.8333, 1.0, 0.4176], ["Ga", 0.6667, 0.1667, 0.4176], ["Ga", 0.8333, 0.5, 0.4176], ["Ga", 0.0, 0.8333, 0.4176], ["Ga", 1.0, 0.3333, 0.4176], ["N", 0.0, 0.5, 0.4044], ["N", 0.1667, 0.8333, 0.4044], ["N", 0.0, 0.0, 0.4044], ["N", 0.1667, 0.3333, 0.4044], ["N", 0.3333, 0.6667, 0.4044], ["N", 0.3333, 0.1667, 0.4044], ["N", 0.5, 0.5, 0.4044], ["N", 0.6667, 0.8333, 0.4044], ["N", 0.5, 0.0, 0.4044], ["N", 0.6667, 0.3333, 0.4044], ["N", 0.8333, 0.6667, 0.4044], ["N", 0.8333, 0.1667, 0.4044], ["Ga", 0.0, 0.5, 0.3641], ["Ga", 0.1667, 0.8333, 0.3641], ["Ga", 0.0, 0.0, 0.3641], ["Ga", 0.1667, 0.3333, 0.3641], ["Ga", 0.3333, 0.6667, 0.3641], ["Ga", 0.3333, 0.1667, 0.3641], ["Ga", 0.5, 0.5, 0.3641], ["Ga", 0.6667, 0.8333, 0.3641], ["Ga", 0.5, 0.0, 0.3641], ["Ga", 0.6667, 0.3333, 0.3641], ["Ga", 0.8333, 0.6667, 0.3641], ["Ga", 0.8333, 0.1667, 0.3641], ["N", 0.1667, 0.6667, 0.3509], ["N", 0.3333, 1.0, 0.3509], ["N", 0.1667, 0.1667, 0.3509], ["N", 0.3333, 0.5, 0.3509], ["N", 0.5, 0.8333, 0.3509], ["N", 0.5, 0.3333, 0.3509], ["N", 0.6667, 0.6667, 0.3509], ["N", 0.8333, 1.0, 0.3509], ["N", 0.6667, 0.1667, 0.3509], ["N", 0.8333, 0.5, 0.3509], ["N", 0.0, 0.8333, 0.3509], ["N", 1.0, 0.3333, 0.3509], ["H", 0.3333, 1.0, 0.3299], ["H", 0.1667, 0.1667, 0.3299], ["H", 0.3333, 0.5, 0.3299], ["H", 0.5, 0.8333, 0.3299], ["H", 0.6667, 0.6667, 0.3299], ["H", 0.6667, 0.1667, 0.3299], ["H", 0.8333, 0.5, 0.3299], ["H", 0.0, 0.8333, 0.3299], ["H", 1.0, 0.3333, 0.3299], ["Ga", 0.993, 0.494, 0.999], ["Ga", 0.1672, 0.8318, 0.9993], ["Ga", 0.0109, 0.0018, 0.9985], ["Ga", 0.1766, 0.3425, 0.9981], ["Ga", 0.338, 0.6724, 0.0001], ["Ga", 0.3515, 0.1772, 0.9996], ["Ga", 0.5083, 0.5117, 0.0006], ["Ga", 0.6741, 0.8351, 1.0], ["Ga", 0.508, 0.002, 0.9977], ["Ga", 0.6552, 0.3297, 0.0012], ["Ga", 0.8367, 0.6697, 0.9994], ["Ga", 0.8398, 0.168, 0.0018], ["N", 0.1642, 0.6629, 0.0121], ["N", 0.3388, 0.0015, 0.0108], ["N", 0.1794, 0.1756, 0.0112], ["N", 0.3383, 0.5074, 0.0132], ["N", 0.5049, 0.8366, 0.0131], ["N", 0.501, 0.3451, 0.0158], ["N", 0.6741, 0.6731, 0.0143], ["N", 0.8432, 0.0034, 0.0133], ["N", 0.6701, 0.1689, 0.013], ["N", 0.8277, 0.4958, 0.0126], ["N", 0.0061, 0.8337, 0.0142], ["N", 0.0062, 0.335, 0.0129], ["Ga", 0.1661, 0.666, 0.0528], ["Ga", 0.3339, 0.9999, 0.0525], ["Ga", 0.1684, 0.1681, 0.0522], ["Ga", 0.3339, 0.5007, 0.0532], ["Ga", 0.5009, 0.8338, 0.0531], ["Ga", 0.4999, 0.335, 0.0547], ["Ga", 0.668, 0.6675, 0.0536], ["Ga", 0.835, 0.9997, 0.0532], ["Ga", 0.6667, 0.1667, 0.0533], ["Ga", 0.8325, 0.4999, 0.053], ["Ga", 0.0006, 0.8333, 0.0534], ["Ga", 0.0016, 0.334, 0.0532], ["N", 0.0, 0.5, 0.0667], ["N", 0.1667, 0.8333, 0.0667], ["N", 0.0, 0.0, 0.0667], ["N", 0.1667, 0.3333, 0.0667], ["N", 0.3333, 0.6667, 0.0667], ["N", 0.3333, 0.1667, 0.0667], ["N", 0.5, 0.5, 0.0667], ["N", 0.6667, 0.8333, 0.0667], ["N", 0.5, 0.0, 0.0667], ["N", 0.6667, 0.3333, 0.0667], ["N", 0.8333, 0.6667, 0.0667], ["N", 0.8333, 0.1667, 0.0667], ["Ga", 0.0, 0.5, 0.107], ["Ga", 0.1667, 0.8333, 0.107], ["Ga", 0.0, 0.0, 0.107], ["Ga", 0.1667, 0.3333, 0.107], ["Ga", 0.3333, 0.6667, 0.107], ["Ga", 0.3333, 0.1667, 0.107], ["Ga", 0.5, 0.5, 0.107], ["Ga", 0.6667, 0.8333, 0.107], ["Ga", 0.5, 0.0, 0.107], ["Ga", 0.6667, 0.3333, 0.107], ["Ga", 0.8333, 0.6667, 0.107], ["Ga", 0.8333, 0.1667, 0.107], ["N", 0.1667, 0.6667, 0.1202], ["N", 0.3333, 1.0, 0.1202], ["N", 0.1667, 0.1667, 0.1202], ["N", 0.3333, 0.5, 0.1202], ["N", 0.5, 0.8333, 0.1202], ["N", 0.5, 0.3333, 0.1202], ["N", 0.6667, 0.6667, 0.1202], ["N", 0.8333, 1.0, 0.1202], ["N", 0.6667, 0.1667, 0.1202], ["N", 0.8333, 0.5, 0.1202], ["N", 0.0, 0.8333, 0.1202], ["N", 1.0, 0.3333, 0.1202], ["Ga", 0.1667, 0.6667, 0.1605], ["Ga", 0.3333, 1.0, 0.1605], ["Ga", 0.1667, 0.1667, 0.1605], ["Ga", 0.3333, 0.5, 0.1605], ["Ga", 0.5, 0.8333, 0.1605], ["Ga", 0.5, 0.3333, 0.1605], ["Ga", 0.6667, 0.6667, 0.1605], ["Ga", 0.8333, 1.0, 0.1605], ["Ga", 0.6667, 0.1667, 0.1605], ["Ga", 0.8333, 0.5, 0.1605], ["Ga", 0.0, 0.8333, 0.1605], ["Ga", 1.0, 0.3333, 0.1605], ["N", 0.0, 0.5, 0.1737], ["N", 0.1667, 0.8333, 0.1737], ["N", 0.0, 0.0, 0.1737], ["N", 0.1667, 0.3333, 0.1737], ["N", 0.3333, 0.6667, 0.1737], ["N", 0.3333, 0.1667, 0.1737], ["N", 0.5, 0.5, 0.1737], ["N", 0.6667, 0.8333, 0.1737], ["N", 0.5, 0.0, 0.1737], ["N", 0.6667, 0.3333, 0.1737], ["N", 0.8333, 0.6667, 0.1737], ["N", 0.8333, 0.1667, 0.1737], ["Ga", 0.0, 0.5, 0.2141], ["Ga", 0.1667, 0.8333, 0.2141], ["Ga", 0.0, 0.0, 0.2141], ["Ga", 0.1667, 0.3333, 0.2141], ["Ga", 0.3333, 0.6667, 0.2141], ["Ga", 0.3333, 0.1667, 0.2141], ["Ga", 0.5, 0.5, 0.2141], ["Ga", 0.6667, 0.8333, 0.2141], ["Ga", 0.5, 0.0, 0.2141], ["Ga", 0.6667, 0.3333, 0.2141], ["Ga", 0.8333, 0.6667, 0.2141], ["Ga", 0.8333, 0.1667, 0.2141], ["N", 0.1667, 0.6667, 0.2272], ["N", 0.3333, 1.0, 0.2272], ["N", 0.1667, 0.1667, 0.2272], ["N", 0.3333, 0.5, 0.2272], ["N", 0.5, 0.8333, 0.2272], ["N", 0.5, 0.3333, 0.2272], ["N", 0.6667, 0.6667, 0.2272], ["N", 0.8333, 1.0, 0.2272], ["N", 0.6667, 0.1667, 0.2272], ["N", 0.8333, 0.5, 0.2272], ["N", 0.0, 0.8333, 0.2272], ["N", 1.0, 0.3333, 0.2272], ["H", 0.3333, 1.0, 0.2483], ["H", 0.1667, 0.1667, 0.2483], ["H", 0.3333, 0.5, 0.2483], ["H", 0.5, 0.8333, 0.2483], ["H", 0.6667, 0.6667, 0.2483], ["H", 0.6667, 0.1667, 0.2483], ["H", 0.8333, 0.5, 0.2483], ["H", 0.0, 0.8333, 0.2483], ["H", 1.0, 0.3333, 0.2483], ["O", 0.8451, 0.846, 0.6967], ["O", 0.4944, 0.6781, 0.7091], ["Ge", 0.0865, 0.4718, 0.8136], ["Ge", 0.2327, 0.3307, 0.7209], ["O", 0.6991, 0.6976, 0.9096], ["O", 0.1242, 0.9416, 0.6729], ["O", 0.3966, 0.4544, 0.6577], ["O", 0.9554, 0.501, 0.618], ["Ge", 0.4766, 0.5945, 0.6338], ["O", 0.5673, 0.2871, 0.803], ["O", 0.6658, 0.6612, 0.7436], ["Ge", 0.2404, 0.7442, 0.9365], ["O", 0.0611, 0.5041, 0.7792], ["O", 0.2551, 0.9462, 0.764], ["O", 0.9283, 0.6719, 0.6658], ["O", 0.2073, 0.4347, 0.6977], ["O", 0.8339, 0.0463, 0.7289], ["O", 0.9304, 0.1984, 0.6813], ["O", 0.117, 0.5823, 0.6648], ["O", 0.4178, 0.8124, 0.6652], ["Al", 0.8501, 0.4992, 0.8499], ["O", 0.1898, 0.3753, 0.9606], ["Ge", 0.4911, 0.6072, 0.7438], ["O", 0.5156, 0.2437, 0.9712], ["Al", 0.799, 0.6209, 0.7478], ["O", 0.6279, 0.7329, 0.6498], ["O", 0.3764, 0.0746, 0.7038], ["O", 0.1351, 0.786, 0.6177], ["O", 0.8296, 0.9926, 0.8128], ["O", 0.8324, 0.3887, 0.6678], ["O", 0.9454, 0.4557, 0.9622], ["O", 0.693, 0.8574, 0.9626], ["Ge", 0.8004, 0.8729, 0.628], ["Ge", 0.5695, 0.5639, 0.9299], ["O", 0.3228, 0.8594, 0.911], ["O", 0.0531, 0.9895, 0.9636], ["O", 0.7013, 0.2533, 0.9291], ["O", 0.4049, 0.1426, 0.9177], ["O", 0.0774, 0.112, 0.8452], ["O", 0.866, 0.6177, 0.7148], ["O", 0.0014, 0.2847, 0.8142], ["O", 0.4724, 0.9999, 0.6146], ["O", 0.9385, 0.7246, 0.7693], ["O", 0.7021, 0.173, 0.7095], ["Ge", 0.8381, 0.0173, 0.6903], ["Al", 0.6563, 0.7331, 0.6873], ["O", 0.4247, 0.6752, 0.7677], ["O", 0.9672, 0.016, 0.6115], ["Al", 0.4923, 0.1603, 0.6311], ["O", 0.151, 0.7989, 0.9599], ["O", 0.22, 0.0049, 0.8746], ["Al", 0.667, 0.0707, 0.7414], ["O", 0.1722, 0.184, 0.6567], ["Ge", 0.9858, 0.8037, 0.6933], ["Ge", 0.4335, 0.8014, 0.7005], ["Ge", 0.1423, 0.5491, 0.6978], ["O", 0.639, 0.0866, 0.8196], ["Al", 0.779, 0.5158, 0.6849], ["Ge", 0.942, 0.1325, 0.8337], ["O", 0.4222, 0.2279, 0.6591], ["Ge", 0.998, 0.1015, 0.7446], ["O", 0.5389, 0.1408, 0.7522], ["Al", 0.9799, 0.3792, 0.7549], ["O", 0.0016, 0.8162, 0.914], ["O", 0.8534, 0.5759, 0.8808], ["O", 0.6458, 0.5683, 0.6829], ["O", 0.8277, 0.1281, 0.8629], ["Al", 0.3767, 0.0052, 0.7376], ["Ge", 0.6592, 0.9533, 0.8046], ["Ge", 0.6523, 0.2792, 0.7732], ["Ge", 0.0779, 0.8781, 0.7585], ["O", 0.5411, 0.7886, 0.8187], ["O", 0.0284, 0.0055, 0.7681], ["Al", 0.0007, 0.8274, 0.9492], ["O", 0.6201, 0.35, 0.6942], ["O", 0.5732, 0.1018, 0.6584], ["Ge", 0.8847, 0.1243, 0.8987], ["Al", 0.0477, 0.6534, 0.641], ["O", 0.7039, 0.4612, 0.7674], ["Al", 0.3157, 0.2962, 0.6331], ["O", 0.4816, 0.4672, 0.612], ["O", 0.9027, 0.8489, 0.8669], ["O", 0.5127, 0.5501, 0.9641], ["O", 0.9527, 0.2929, 0.9125], ["O", 0.1162, 0.1405, 0.7163], ["O", 0.5323, 0.9943, 0.9601], ["Al", 0.5576, 0.1691, 0.6909], ["Ge", 0.2483, 0.1165, 0.6825], ["O", 0.4872, 0.935, 0.7253], ["Ge", 0.6335, 0.4726, 0.8044], ["O", 0.1709, 0.5734, 0.923], ["O", 0.3582, 0.1816, 0.6124], ["Al", 0.8285, 0.3378, 0.6325], ["O", 0.6012, 0.4285, 0.923], ["O", 0.2694, 0.5398, 0.8184], ["O", 0.0209, 0.091, 0.8996], ["O", 0.3454, 0.2905, 0.7008], ["O", 0.6715, 0.916, 0.6146], ["O", 0.8832, 0.9965, 0.6551], ["Ge", 0.8698, 0.3132, 0.9413], ["Al", 0.4955, 0.3967, 0.6804], ["Ge", 0.68, 0.9924, 0.9483], ["O", 0.012, 0.5302, 0.8367], ["O", 0.9811, 0.4329, 0.7182], ["O", 0.7342, 0.3212, 0.8536], ["O", 0.4076, 0.5404, 0.9164], ["O", 0.092, 0.8736, 0.7224], ["O", 0.5103, 0.5237, 0.799], ["Al", 0.361, 0.0129, 0.8931], ["O", 0.6621, 0.2991, 0.6173], ["Al", 0.8607, 0.2966, 0.6946], ["O", 0.8051, 0.7301, 0.6142], ["Ge", 0.8545, 0.7205, 0.8934], ["O", 0.8528, 0.6861, 0.963], ["Al", 0.0187, 0.1614, 0.636], ["Ge", 0.6556, 0.1461, 0.854], ["Ge", 0.2813, 0.522, 0.9402], ["O", 0.2588, 0.7042, 0.7142], ["O", 0.3383, 0.6872, 0.961], ["O", 0.072, 0.2844, 0.7497], ["O", 0.5093, 0.0483, 0.8725], ["Ge", 0.5483, 0.2614, 0.9348], ["O", 0.8301, 0.1578, 0.9625], ["O", 0.17, 0.3026, 0.6156], ["Ge", 0.4307, 0.6305, 0.8026], ["O", 0.3671, 0.4283, 0.7445], ["O", 0.8798, 0.2142, 0.6207], ["O", 0.7968, 0.2612, 0.7615], ["Al", 0.5381, 0.9351, 0.6413], ["O", 0.7694, 0.561, 0.8255], ["O", 0.6484, 0.9667, 0.7697], ["O", 0.6579, 0.9066, 0.6872], ["O", 0.3984, 0.6731, 0.6155], ["Ge", 0.0641, 0.001, 0.874], ["O", 0.7226, 0.0075, 0.9133]]}, "structure_after_r2scan": {"lattice_angstrom": [[9.567, 5.524, 0.0], [-9.567, 5.524, 0.0], [0.0, 0.0, 48.534]], "sites_fractional": [["Ga", 0.9962, 0.5034, 0.5799], ["Ga", 0.1621, 0.8263, 0.5818], ["Ga", 0.9987, 0.9997, 0.5755], ["Ga", 0.1645, 0.3299, 0.5785], ["Ga", 0.3363, 0.6615, 0.5794], ["Ga", 0.3315, 0.1642, 0.5752], ["Ga", 0.499, 0.4964, 0.5744], ["Ga", 0.6598, 0.842, 0.5761], ["Ga", 0.4925, 0.9975, 0.5764], ["Ga", 0.6643, 0.3315, 0.5787], ["Ga", 0.8283, 0.6767, 0.579], ["Ga", 0.8366, 0.1671, 0.5811], ["N", 0.168, 0.6623, 0.5667], ["N", 0.3242, 0.9929, 0.5646], ["N", 0.1653, 0.1661, 0.5637], ["N", 0.3291, 0.4952, 0.5645], ["N", 0.4918, 0.8317, 0.5641], ["N", 0.5023, 0.3307, 0.5632], ["N", 0.661, 0.6724, 0.5643], ["N", 0.8306, 0.0035, 0.564], ["N", 0.6682, 0.165, 0.5661], ["N", 0.8285, 0.505, 0.5667], ["N", 0.0005, 0.8325, 0.5651], ["N", 0.9984, 0.3357, 0.5665], ["Ga", 0.1671, 0.6663, 0.5258], ["Ga", 0.3309, 0.9977, 0.5246], ["Ga", 0.1666, 0.1671, 0.5239], ["Ga", 0.3317, 0.4995, 0.5244], ["Ga", 0.4984, 0.8325, 0.5241], ["Ga", 0.5011, 0.3327, 0.5237], ["Ga", 0.6669, 0.668, 0.5242], ["Ga", 0.8329, 0.0014, 0.5242], ["Ga", 0.6679, 0.1666, 0.5252], ["Ga", 0.8326, 0.5009, 0.5255], ["Ga", 0.001, 0.8328, 0.525], ["Ga", 0.9996, 0.3337, 0.5256], ["N", 0.0, 0.5, 0.5114], ["N", 0.1667, 0.8333, 0.5114], ["N", 0.0, 0.0, 0.5114], ["N", 0.1667, 0.3333, 0.5114], ["N", 0.3333, 0.6667, 0.5114], ["N", 0.3333, 0.1667, 0.5114], ["N", 0.5, 0.5, 0.5114], ["N", 0.6667, 0.8333, 0.5114], ["N", 0.5, 0.0, 0.5114], ["N", 0.6667, 0.3333, 0.5114], ["N", 0.8333, 0.6667, 0.5114], ["N", 0.8333, 0.1667, 0.5114], ["Ga", 0.0, 0.5, 0.4711], ["Ga", 0.1667, 0.8333, 0.4711], ["Ga", 0.0, 0.0, 0.4711], ["Ga", 0.1667, 0.3333, 0.4711], ["Ga", 0.3333, 0.6667, 0.4711], ["Ga", 0.3333, 0.1667, 0.4711], ["Ga", 0.5, 0.5, 0.4711], ["Ga", 0.6667, 0.8333, 0.4711], ["Ga", 0.5, 0.0, 0.4711], ["Ga", 0.6667, 0.3333, 0.4711], ["Ga", 0.8333, 0.6667, 0.4711], ["Ga", 0.8333, 0.1667, 0.4711], ["N", 0.1667, 0.6667, 0.4579], ["N", 0.3333, 1.0, 0.4579], ["N", 0.1667, 0.1667, 0.4579], ["N", 0.3333, 0.5, 0.4579], ["N", 0.5, 0.8333, 0.4579], ["N", 0.5, 0.3333, 0.4579], ["N", 0.6667, 0.6667, 0.4579], ["N", 0.8333, 1.0, 0.4579], ["N", 0.6667, 0.1667, 0.4579], ["N", 0.8333, 0.5, 0.4579], ["N", 0.0, 0.8333, 0.4579], ["N", 1.0, 0.3333, 0.4579], ["Ga", 0.1667, 0.6667, 0.4176], ["Ga", 0.3333, 1.0, 0.4176], ["Ga", 0.1667, 0.1667, 0.4176], ["Ga", 0.3333, 0.5, 0.4176], ["Ga", 0.5, 0.8333, 0.4176], ["Ga", 0.5, 0.3333, 0.4176], ["Ga", 0.6667, 0.6667, 0.4176], ["Ga", 0.8333, 1.0, 0.4176], ["Ga", 0.6667, 0.1667, 0.4176], ["Ga", 0.8333, 0.5, 0.4176], ["Ga", 0.0, 0.8333, 0.4176], ["Ga", 1.0, 0.3333, 0.4176], ["N", 0.0, 0.5, 0.4044], ["N", 0.1667, 0.8333, 0.4044], ["N", 0.0, 0.0, 0.4044], ["N", 0.1667, 0.3333, 0.4044], ["N", 0.3333, 0.6667, 0.4044], ["N", 0.3333, 0.1667, 0.4044], ["N", 0.5, 0.5, 0.4044], ["N", 0.6667, 0.8333, 0.4044], ["N", 0.5, 0.0, 0.4044], ["N", 0.6667, 0.3333, 0.4044], ["N", 0.8333, 0.6667, 0.4044], ["N", 0.8333, 0.1667, 0.4044], ["Ga", 0.0, 0.5, 0.3641], ["Ga", 0.1667, 0.8333, 0.3641], ["Ga", 0.0, 0.0, 0.3641], ["Ga", 0.1667, 0.3333, 0.3641], ["Ga", 0.3333, 0.6667, 0.3641], ["Ga", 0.3333, 0.1667, 0.3641], ["Ga", 0.5, 0.5, 0.3641], ["Ga", 0.6667, 0.8333, 0.3641], ["Ga", 0.5, 0.0, 0.3641], ["Ga", 0.6667, 0.3333, 0.3641], ["Ga", 0.8333, 0.6667, 0.3641], ["Ga", 0.8333, 0.1667, 0.3641], ["N", 0.1667, 0.6667, 0.3509], ["N", 0.3333, 1.0, 0.3509], ["N", 0.1667, 0.1667, 0.3509], ["N", 0.3333, 0.5, 0.3509], ["N", 0.5, 0.8333, 0.3509], ["N", 0.5, 0.3333, 0.3509], ["N", 0.6667, 0.6667, 0.3509], ["N", 0.8333, 1.0, 0.3509], ["N", 0.6667, 0.1667, 0.3509], ["N", 0.8333, 0.5, 0.3509], ["N", 0.0, 0.8333, 0.3509], ["N", 1.0, 0.3333, 0.3509], ["H", 0.3333, 1.0, 0.3299], ["H", 0.1667, 0.1667, 0.3299], ["H", 0.3333, 0.5, 0.3299], ["H", 0.5, 0.8333, 0.3299], ["H", 0.6667, 0.6667, 0.3299], ["H", 0.6667, 0.1667, 0.3299], ["H", 0.8333, 0.5, 0.3299], ["H", 0.0, 0.8333, 0.3299], ["H", 1.0, 0.3333, 0.3299], ["Ga", 0.9925, 0.4934, 0.9993], ["Ga", 0.167, 0.8313, 0.9996], ["Ga", 0.0096, 0.0012, 0.9985], ["Ga", 0.1761, 0.3422, 0.9984], ["Ga", 0.338, 0.6723, 0.0004], ["Ga", 0.3512, 0.1773, 0.0001], ["Ga", 0.508, 0.511, 0.0007], ["Ga", 0.6731, 0.8348, 0.0003], ["Ga", 0.5078, 0.0029, 0.998], ["Ga", 0.6566, 0.3305, 0.0012], ["Ga", 0.8358, 0.6687, 0.9996], ["Ga", 0.8388, 0.1679, 0.002], ["N", 0.1643, 0.6627, 0.0122], ["N", 0.3385, 0.0016, 0.0109], ["N", 0.1784, 0.1746, 0.0111], ["N", 0.3385, 0.5072, 0.0132], ["N", 0.5044, 0.8368, 0.0132], ["N", 0.5014, 0.3445, 0.0158], ["N", 0.6733, 0.6726, 0.0142], ["N", 0.8424, 0.0032, 0.0132], ["N", 0.6701, 0.1691, 0.0132], ["N", 0.8283, 0.4962, 0.0129], ["N", 0.0059, 0.8336, 0.0141], ["N", 0.0058, 0.3345, 0.0129], ["Ga", 0.1659, 0.6658, 0.0529], ["Ga", 0.3339, 0.9998, 0.0526], ["Ga", 0.1681, 0.1679, 0.0523], ["Ga", 0.334, 0.5007, 0.0532], ["Ga", 0.5008, 0.8338, 0.0532], ["Ga", 0.5, 0.3352, 0.0547], ["Ga", 0.6678, 0.6675, 0.0537], ["Ga", 0.8349, 0.9998, 0.0532], ["Ga", 0.6667, 0.1667, 0.0534], ["Ga", 0.8324, 0.4999, 0.0531], ["Ga", 0.0004, 0.8332, 0.0534], ["Ga", 0.0014, 0.3339, 0.0532], ["N", 0.0, 0.5, 0.0667], ["N", 0.1667, 0.8333, 0.0667], ["N", 0.0, 0.0, 0.0667], ["N", 0.1667, 0.3333, 0.0667], ["N", 0.3333, 0.6667, 0.0667], ["N", 0.3333, 0.1667, 0.0667], ["N", 0.5, 0.5, 0.0667], ["N", 0.6667, 0.8333, 0.0667], ["N", 0.5, 0.0, 0.0667], ["N", 0.6667, 0.3333, 0.0667], ["N", 0.8333, 0.6667, 0.0667], ["N", 0.8333, 0.1667, 0.0667], ["Ga", 0.0, 0.5, 0.107], ["Ga", 0.1667, 0.8333, 0.107], ["Ga", 0.0, 0.0, 0.107], ["Ga", 0.1667, 0.3333, 0.107], ["Ga", 0.3333, 0.6667, 0.107], ["Ga", 0.3333, 0.1667, 0.107], ["Ga", 0.5, 0.5, 0.107], ["Ga", 0.6667, 0.8333, 0.107], ["Ga", 0.5, 0.0, 0.107], ["Ga", 0.6667, 0.3333, 0.107], ["Ga", 0.8333, 0.6667, 0.107], ["Ga", 0.8333, 0.1667, 0.107], ["N", 0.1667, 0.6667, 0.1202], ["N", 0.3333, 1.0, 0.1202], ["N", 0.1667, 0.1667, 0.1202], ["N", 0.3333, 0.5, 0.1202], ["N", 0.5, 0.8333, 0.1202], ["N", 0.5, 0.3333, 0.1202], ["N", 0.6667, 0.6667, 0.1202], ["N", 0.8333, 1.0, 0.1202], ["N", 0.6667, 0.1667, 0.1202], ["N", 0.8333, 0.5, 0.1202], ["N", 0.0, 0.8333, 0.1202], ["N", 1.0, 0.3333, 0.1202], ["Ga", 0.1667, 0.6667, 0.1605], ["Ga", 0.3333, 1.0, 0.1605], ["Ga", 0.1667, 0.1667, 0.1605], ["Ga", 0.3333, 0.5, 0.1605], ["Ga", 0.5, 0.8333, 0.1605], ["Ga", 0.5, 0.3333, 0.1605], ["Ga", 0.6667, 0.6667, 0.1605], ["Ga", 0.8333, 1.0, 0.1605], ["Ga", 0.6667, 0.1667, 0.1605], ["Ga", 0.8333, 0.5, 0.1605], ["Ga", 0.0, 0.8333, 0.1605], ["Ga", 1.0, 0.3333, 0.1605], ["N", 0.0, 0.5, 0.1737], ["N", 0.1667, 0.8333, 0.1737], ["N", 0.0, 0.0, 0.1737], ["N", 0.1667, 0.3333, 0.1737], ["N", 0.3333, 0.6667, 0.1737], ["N", 0.3333, 0.1667, 0.1737], ["N", 0.5, 0.5, 0.1737], ["N", 0.6667, 0.8333, 0.1737], ["N", 0.5, 0.0, 0.1737], ["N", 0.6667, 0.3333, 0.1737], ["N", 0.8333, 0.6667, 0.1737], ["N", 0.8333, 0.1667, 0.1737], ["Ga", 0.0, 0.5, 0.2141], ["Ga", 0.1667, 0.8333, 0.2141], ["Ga", 0.0, 0.0, 0.2141], ["Ga", 0.1667, 0.3333, 0.2141], ["Ga", 0.3333, 0.6667, 0.2141], ["Ga", 0.3333, 0.1667, 0.2141], ["Ga", 0.5, 0.5, 0.2141], ["Ga", 0.6667, 0.8333, 0.2141], ["Ga", 0.5, 0.0, 0.2141], ["Ga", 0.6667, 0.3333, 0.2141], ["Ga", 0.8333, 0.6667, 0.2141], ["Ga", 0.8333, 0.1667, 0.2141], ["N", 0.1667, 0.6667, 0.2272], ["N", 0.3333, 1.0, 0.2272], ["N", 0.1667, 0.1667, 0.2272], ["N", 0.3333, 0.5, 0.2272], ["N", 0.5, 0.8333, 0.2272], ["N", 0.5, 0.3333, 0.2272], ["N", 0.6667, 0.6667, 0.2272], ["N", 0.8333, 1.0, 0.2272], ["N", 0.6667, 0.1667, 0.2272], ["N", 0.8333, 0.5, 0.2272], ["N", 0.0, 0.8333, 0.2272], ["N", 1.0, 0.3333, 0.2272], ["H", 0.3333, 1.0, 0.2483], ["H", 0.1667, 0.1667, 0.2483], ["H", 0.3333, 0.5, 0.2483], ["H", 0.5, 0.8333, 0.2483], ["H", 0.6667, 0.6667, 0.2483], ["H", 0.6667, 0.1667, 0.2483], ["H", 0.8333, 0.5, 0.2483], ["H", 0.0, 0.8333, 0.2483], ["H", 1.0, 0.3333, 0.2483], ["O", 0.8478, 0.8368, 0.6972], ["O", 0.4901, 0.6623, 0.709], ["Ge", 0.0889, 0.472, 0.8141], ["Ge", 0.2303, 0.3202, 0.7206], ["O", 0.6978, 0.6935, 0.9098], ["O", 0.1266, 0.9313, 0.6733], ["O", 0.3967, 0.4442, 0.6573], ["O", 0.9547, 0.495, 0.6182], ["Ge", 0.4778, 0.5892, 0.634], ["O", 0.5665, 0.2782, 0.8033], ["O", 0.6639, 0.6481, 0.7427], ["Ge", 0.2367, 0.7417, 0.9367], ["O", 0.0618, 0.4983, 0.7794], ["O", 0.2551, 0.9337, 0.7642], ["O", 0.9275, 0.6625, 0.6658], ["O", 0.2047, 0.4244, 0.6974], ["O", 0.835, 0.038, 0.7298], ["O", 0.9295, 0.1873, 0.6822], ["O", 0.1177, 0.5771, 0.6652], ["O", 0.4219, 0.8054, 0.6656], ["Al", 0.8524, 0.4967, 0.8497], ["O", 0.187, 0.374, 0.9609], ["Ge", 0.4889, 0.5944, 0.7438], ["O", 0.5235, 0.2461, 0.9711], ["Al", 0.7982, 0.6093, 0.7477], ["O", 0.6285, 0.7252, 0.6508], ["O", 0.377, 0.0654, 0.7043], ["O", 0.1354, 0.7801, 0.6179], ["O", 0.836, 0.996, 0.8124], ["O", 0.8342, 0.3797, 0.6682], ["O", 0.9391, 0.4505, 0.9627], ["O", 0.6872, 0.853, 0.9628], ["Ge", 0.7969, 0.8639, 0.6285], ["Ge", 0.5653, 0.5591, 0.9296], ["O", 0.3228, 0.8538, 0.9109], ["O", 0.0428, 0.9831, 0.9632], ["O", 0.7033, 0.256, 0.9273], ["O", 0.4004, 0.1328, 0.9197], ["O", 0.0778, 0.11, 0.8461], ["O", 0.865, 0.6049, 0.7148], ["O", 0.0045, 0.2858, 0.8156], ["O", 0.468, 0.9929, 0.6142], ["O", 0.937, 0.7134, 0.7692], ["O", 0.7027, 0.1647, 0.7099], ["Ge", 0.8382, 0.0064, 0.6914], ["Al", 0.6572, 0.722, 0.6886], ["O", 0.4268, 0.6657, 0.7678], ["O", 0.964, 0.0084, 0.6121], ["Al", 0.4916, 0.153, 0.6312], ["O", 0.1478, 0.7965, 0.9602], ["O", 0.2191, 0.0008, 0.8752], ["Al", 0.6682, 0.0626, 0.7419], ["O", 0.1681, 0.1727, 0.6571], ["Ge", 0.9868, 0.7933, 0.6933], ["Ge", 0.4395, 0.7943, 0.7008], ["Ge", 0.1439, 0.5426, 0.6981], ["O", 0.6296, 0.0693, 0.8207], ["Al", 0.7785, 0.5051, 0.6849], ["Ge", 0.9439, 0.1323, 0.8345], ["O", 0.4164, 0.2136, 0.6593], ["Ge", 0.9987, 0.0925, 0.7456], ["O", 0.5389, 0.1319, 0.7525], ["Al", 0.9799, 0.3709, 0.7557], ["O", 0.9986, 0.8052, 0.9142], ["O", 0.8441, 0.566, 0.8807], ["O", 0.6448, 0.5574, 0.6832], ["O", 0.8262, 0.1215, 0.8635], ["Al", 0.3774, 0.9947, 0.738], ["Ge", 0.6622, 0.9461, 0.805], ["Ge", 0.6515, 0.2703, 0.7735], ["Ge", 0.0782, 0.8662, 0.7586], ["O", 0.5526, 0.778, 0.8186], ["O", 0.0297, 0.9943, 0.7684], ["Al", 0.9952, 0.8215, 0.9493], ["O", 0.6185, 0.3379, 0.6932], ["O", 0.5712, 0.0908, 0.6583], ["Ge", 0.8834, 0.1184, 0.8995], ["Al", 0.0482, 0.6468, 0.6412], ["O", 0.7021, 0.4514, 0.7675], ["Al", 0.3103, 0.2853, 0.6336], ["O", 0.4891, 0.4694, 0.6117], ["O", 0.9031, 0.8425, 0.867], ["O", 0.5102, 0.5427, 0.9639], ["O", 0.954, 0.2872, 0.9131], ["O", 0.1148, 0.1307, 0.7171], ["O", 0.5293, 0.9929, 0.9602], ["Al", 0.5572, 0.1567, 0.6911], ["Ge", 0.2496, 0.1065, 0.6823], ["O", 0.489, 0.9267, 0.7258], ["Ge", 0.6313, 0.4629, 0.8047], ["O", 0.1642, 0.5695, 0.9236], ["O", 0.3597, 0.1794, 0.6124], ["Al", 0.8284, 0.3315, 0.6327], ["O", 0.5884, 0.4199, 0.9212], ["O", 0.2719, 0.5389, 0.8187], ["O", 0.0161, 0.0802, 0.9004], ["O", 0.3441, 0.2811, 0.7007], ["O", 0.6672, 0.9065, 0.615], ["O", 0.8772, 0.9869, 0.6557], ["Ge", 0.8678, 0.3106, 0.9411], ["Al", 0.4947, 0.3864, 0.6803], ["Ge", 0.6757, 0.9889, 0.9486], ["O", 0.0178, 0.536, 0.8368], ["O", 0.9824, 0.4242, 0.7187], ["O", 0.745, 0.3163, 0.8506], ["O", 0.4043, 0.5399, 0.9165], ["O", 0.0922, 0.86, 0.7225], ["O", 0.5041, 0.5083, 0.7992], ["Al", 0.3597, 0.0093, 0.8941], ["O", 0.6615, 0.2934, 0.6177], ["Al", 0.8622, 0.2882, 0.6951], ["O", 0.8039, 0.7226, 0.6147], ["Ge", 0.8516, 0.7135, 0.8936], ["O", 0.8479, 0.6799, 0.9631], ["Al", 0.0147, 0.1529, 0.6364], ["Ge", 0.6568, 0.1417, 0.8542], ["Ge", 0.2776, 0.5202, 0.9404], ["O", 0.2631, 0.6962, 0.7145], ["O", 0.3352, 0.6849, 0.9611], ["O", 0.0706, 0.2749, 0.7506], ["O", 0.5124, 0.0556, 0.8737], ["Ge", 0.5481, 0.2585, 0.9347], ["O", 0.8251, 0.1551, 0.9625], ["O", 0.1685, 0.2956, 0.616], ["Ge", 0.4331, 0.6225, 0.8028], ["O", 0.3628, 0.4161, 0.7447], ["O", 0.8792, 0.2081, 0.6211], ["O", 0.7966, 0.2522, 0.7623], ["Al", 0.5305, 0.9232, 0.64], ["O", 0.7678, 0.5552, 0.8254], ["O", 0.6477, 0.9583, 0.7701], ["O", 0.6574, 0.8915, 0.6906], ["O", 0.3972, 0.6688, 0.6165], ["Ge", 0.0627, 0.9956, 0.8743], ["O", 0.7199, 0.003, 0.9136]]}, "definitions": "The barrier for holes is the channel's valence edge less the insulator's, and that for electrons is the insulator's conduction edge less the channel's. By our own rule, the glass's valence edge passes over one filled level for every 20 anions, which in oxides usually puts it 0.2 to 0.7 eV under the highest, and with nitrogen can put it further. Its conduction edge passes over up to as many empty levels that are spread over fewer than ten atoms.", "run_times": ["r²SCAN and HSE06 on the channel's crystal (4 atoms): 11 s on 16 vCPUs (Intel Xeon).", "melt, quench and vibrations of the glass with PET-MAD, 6 runs (112 atoms): 2,410 to 2,509 s each on 4 vCPUs (AMD EPYC).", "r²SCAN relaxation of the glass in the DFT code, 6 runs (112 atoms): 117 to 485 s each on 16 vCPUs (AMD EPYC, Intel Xeon).", "levels of the glass in the DFT code, once with HSE06 and twice with dielectric-dependent PBE0, 6 runs (112 atoms): 287 to 1,444 s each on 16 vCPUs (AMD EPYC, Intel Xeon).", "melt and quench of the insulator on the channel with PET-MAD, 10 runs (303 atoms): 729 to 2,668 s each on 16 vCPUs (AMD EPYC, Intel Xeon).", "r²SCAN relaxation of the stack in the DFT code, 10 runs (393 atoms): 358 to 1,176 s each on 16 vCPUs (AMD EPYC, Intel Xeon)."]}